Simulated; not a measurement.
{"material": "amorphous Nb₀.₉Sc₀.₁O₂.₄ on 4H-SiC", "family": "amorphous insulators on GaN and silicon carbide", "design": {"channel": "4H-SiC", "host": "Nb", "guest": "Sc", "share": 0.1, "nitrogen": 0}, "what": "one periodic stack of amorphous Nb₀.₉Sc₀.₁O₂.₄ and 4H-SiC(0001), with two interfaces", "formula": "Nb25Sc3C120H24O79Si120", "method": "Quenched from the melt with the learned potential PET-MAD, and partly relaxed in r²SCAN with the channel's inner planes held. The barriers use this stack's line-up, HSE06 edges for the channel, and dielectric-dependent PBE0 edges for the vibrating glass. The channel is two mirrored halves, whose backs are capped with hydrogen and face each other across a gap.", "check_against_measurements": {"summary": "Barriers for holes were compared with 18 photoemission values from three groups, mostly of simple oxides on GaN. A change of insulator within one group's values was 0.63 eV off, against 1.03 eV for predicting no change, but among the metal oxides alone it was hardly better than predicting no change. Barriers for electrons failed the same check (1.6 eV off, no better than no change), and oxynitrides, the interface's own dipole and the other properties are unchecked.", "properties": {"barrier for holes": {"bar": "missed, with an error in a change of 0.63 eV, where 0.5 was allowed and predicting no change gives 1.03", "least_change_taken_as_resolved": "0.65 eV"}}, "failed": {"barrier for electrons": "an error in a change of 1.63 eV, against a bar of 0.50 and 1.60 for predicting no change"}}, "known_limit": "Against 12 measured cases on GaN and SiC, ten of this method's conduction edges were within about 0.8 eV, as often high as low. MgO's was about 3 eV too low, and that of an oxide of Al and Ti 1.5 eV too high. So a change in the barrier for electrons between insulators was no better than predicting none.", "caveats": ["By our own rule, a cell is partly crystallised if its cations' strongest Bragg peak is over half a perfect crystal's. Glassy ones have 0.15 to 0.4 of it, and some lie between.", "The hybrid's gaps of these glasses can miss those of real films by about 2 eV either way. Silica's is 9.9 eV against a measured 8.9 (Afanas'ev and Stesmans, 2000), and MgO's barriers on GaN are 2.3 eV for holes and 0.1 for electrons, against a measured 1.2 and 2.8 (Supardan and colleagues, 2019)."], "quench_ps": 13.8, "partly_crystallised": false, "strongest_bragg_peak_of_the_cations": 0.319, "barriers_ev": {"electrons": -0.022, "holes": 2.312}, "r2scan_gap_at_one_k_point_ev": 1.124, "largest_force_left_ev_angstrom": 0.148, "structure_from_learned_potential": {"lattice_angstrom": [[9.228, 5.328, 0.0], [-9.228, 5.328, 0.0], [0.0, 0.0, 49.952]], "sites_fractional": [["Si", 0.006, 0.5045, 0.55], ["Si", 0.1704, 0.8333, 0.5505], ["Si", 0.0008, 0.0017, 0.5489], ["Si", 0.1635, 0.3302, 0.5492], ["Si", 0.3338, 0.6661, 0.548], ["Si", 0.337, 0.1677, 0.5502], ["Si", 0.5021, 0.497, 0.5487], ["Si", 0.6665, 0.836, 0.5465], ["Si", 0.5013, 0.0017, 0.5498], ["Si", 0.6704, 0.3329, 0.5488], ["Si", 0.8343, 0.6719, 0.5503], ["Si", 0.834, 0.1657, 0.548], ["C", 0.1686, 0.6685, 0.5358], ["C", 0.3345, 0.0005, 0.5369], ["C", 0.1692, 0.1668, 0.5367], ["C", 0.3335, 0.4973, 0.5369], ["C", 0.4995, 0.8348, 0.536], ["C", 0.5026, 0.3318, 0.5359], ["C", 0.6669, 0.6672, 0.5362], ["C", 0.8352, 0.0009, 0.535], ["C", 0.6678, 0.1661, 0.536], ["C", 0.8365, 0.5041, 0.5378], ["C", 0.0028, 0.8347, 0.5374], ["C", 1.0, 0.3349, 0.5363], ["Si", 0.1667, 0.6672, 0.4984], ["Si", 0.3333, 0.0, 0.4989], ["Si", 0.1673, 0.1666, 0.4987], ["Si", 0.333, 0.499, 0.4986], ["Si", 0.4994, 0.8339, 0.4982], ["Si", 0.5001, 0.3326, 0.4984], ["Si", 0.6668, 0.6664, 0.4983], ["Si", 0.8339, 0.0004, 0.4978], ["Si", 0.6664, 0.1664, 0.4983], ["Si", 0.8341, 0.5012, 0.499], ["Si", 0.0007, 0.8334, 0.499], ["Si", 0.0, 0.3339, 0.4985], ["C", 0.1667, 0.5, 0.4857], ["C", 0.3333, 0.8333, 0.4857], ["C", 0.1667, 1.0, 0.4857], ["C", 0.3333, 0.3333, 0.4857], ["C", 0.5, 0.6667, 0.4857], ["C", 0.5, 0.1667, 0.4857], ["C", 0.6667, 0.5, 0.4857], ["C", 0.8333, 0.8333, 0.4857], ["C", 0.6667, 1.0, 0.4857], ["C", 0.8333, 0.3333, 0.4857], ["C", 0.0, 0.6667, 0.4857], ["C", 0.0, 0.1667, 0.4857], ["Si", 0.1667, 0.5, 0.4478], ["Si", 0.3333, 0.8333, 0.4478], ["Si", 0.1667, 1.0, 0.4478], ["Si", 0.3333, 0.3333, 0.4478], ["Si", 0.5, 0.6667, 0.4478], ["Si", 0.5, 0.1667, 0.4478], ["Si", 0.6667, 0.5, 0.4478], ["Si", 0.8333, 0.8333, 0.4478], ["Si", 0.6667, 1.0, 0.4478], ["Si", 0.8333, 0.3333, 0.4478], ["Si", 0.0, 0.6667, 0.4478], ["Si", 0.0, 0.1667, 0.4478], ["C", 0.1667, 0.6667, 0.4352], ["C", 0.3333, 0.0, 0.4352], ["C", 0.1667, 0.1667, 0.4352], ["C", 0.3333, 0.5, 0.4352], ["C", 0.5, 0.8333, 0.4352], ["C", 0.5, 0.3333, 0.4352], ["C", 0.6667, 0.6667, 0.4352], ["C", 0.8333, 0.0, 0.4352], ["C", 0.6667, 0.1667, 0.4352], ["C", 0.8333, 0.5, 0.4352], ["C", 0.0, 0.8333, 0.4352], ["C", 0.0, 0.3333, 0.4352], ["Si", 0.1667, 0.6667, 0.3974], ["Si", 0.3333, 0.0, 0.3974], ["Si", 0.1667, 0.1667, 0.3974], ["Si", 0.3333, 0.5, 0.3974], ["Si", 0.5, 0.8333, 0.3974], ["Si", 0.5, 0.3333, 0.3974], ["Si", 0.6667, 0.6667, 0.3974], ["Si", 0.8333, 0.0, 0.3974], ["Si", 0.6667, 0.1667, 0.3974], ["Si", 0.8333, 0.5, 0.3974], ["Si", 0.0, 0.8333, 0.3974], ["Si", 0.0, 0.3333, 0.3974], ["C", 1.0, 0.5, 0.3849], ["C", 0.1667, 0.8333, 0.3849], ["C", 0.0, 0.0, 0.3849], ["C", 0.1667, 0.3333, 0.3849], ["C", 0.3333, 0.6667, 0.3849], ["C", 0.3333, 0.1667, 0.3849], ["C", 0.5, 0.5, 0.3849], ["C", 0.6667, 0.8333, 0.3849], ["C", 0.5, 1.0, 0.3849], ["C", 0.6667, 0.3333, 0.3849], ["C", 0.8333, 0.6667, 0.3849], ["C", 0.8333, 0.1667, 0.3849], ["Si", 1.0, 0.5, 0.347], ["Si", 0.1667, 0.8333, 0.347], ["Si", 0.0, 0.0, 0.347], ["Si", 0.1667, 0.3333, 0.347], ["Si", 0.3333, 0.6667, 0.347], ["Si", 0.3333, 0.1667, 0.347], ["Si", 0.5, 0.5, 0.347], ["Si", 0.6667, 0.8333, 0.347], ["Si", 0.5, 1.0, 0.347], ["Si", 0.6667, 0.3333, 0.347], ["Si", 0.8333, 0.6667, 0.347], ["Si", 0.8333, 0.1667, 0.347], ["C", 0.1667, 0.6667, 0.3344], ["C", 0.3333, 0.0, 0.3344], ["C", 0.1667, 0.1667, 0.3344], ["C", 0.3333, 0.5, 0.3344], ["C", 0.5, 0.8333, 0.3344], ["C", 0.5, 0.3333, 0.3344], ["C", 0.6667, 0.6667, 0.3344], ["C", 0.8333, 0.0, 0.3344], ["C", 0.6667, 0.1667, 0.3344], ["C", 0.8333, 0.5, 0.3344], ["C", 0.0, 0.8333, 0.3344], ["C", 0.0, 0.3333, 0.3344], ["H", 0.1667, 0.6667, 0.3129], ["H", 0.3333, 0.0, 0.3129], ["H", 0.1667, 0.1667, 0.3129], ["H", 0.3333, 0.5, 0.3129], ["H", 0.5, 0.8333, 0.3129], ["H", 0.5, 0.3333, 0.3129], ["H", 0.6667, 0.6667, 0.3129], ["H", 0.8333, 0.0, 0.3129], ["H", 0.6667, 0.1667, 0.3129], ["H", 0.8333, 0.5, 0.3129], ["H", 0.0, 0.8333, 0.3129], ["H", 0.0, 0.3333, 0.3129], ["Si", 0.001, 0.5042, 0.9998], ["Si", 0.1681, 0.8346, 0.0004], ["Si", 0.9964, 0.0014, 0.0001], ["Si", 0.1674, 0.3369, 0.0002], ["Si", 0.3306, 0.6661, 0.9998], ["Si", 0.3297, 0.1642, 0.0007], ["Si", 0.4986, 0.5018, 0.0008], ["Si", 0.6676, 0.8347, 0.001], ["Si", 0.5, 0.0051, 0.9994], ["Si", 0.6682, 0.3347, 0.9994], ["Si", 0.8314, 0.6641, 0.9999], ["Si", 0.8292, 0.166, 0.9996], ["C", 0.1668, 0.6681, 0.013], ["C", 0.3329, 0.0001, 0.0133], ["C", 0.1647, 0.168, 0.0124], ["C", 0.3332, 0.5023, 0.0133], ["C", 0.4984, 0.8349, 0.0115], ["C", 0.4995, 0.3336, 0.0117], ["C", 0.6665, 0.6668, 0.0128], ["C", 0.8322, 0.0022, 0.0134], ["C", 0.6657, 0.1686, 0.0127], ["C", 0.8331, 0.4998, 0.0128], ["C", 0.9991, 0.8338, 0.0117], ["C", 0.9982, 0.3343, 0.0116], ["Si", 0.1668, 0.6669, 0.0505], ["Si", 0.3334, 0.9998, 0.0506], ["Si", 0.1661, 0.1669, 0.0503], ["Si", 0.3333, 0.5006, 0.0506], ["Si", 0.4995, 0.8337, 0.0499], ["Si", 0.5001, 0.3333, 0.0501], ["Si", 0.6667, 0.6666, 0.0505], ["Si", 0.8333, 0.0007, 0.0506], ["Si", 0.6665, 0.167, 0.0503], ["Si", 0.8333, 0.4997, 0.0504], ["Si", 0.9998, 0.8333, 0.05], ["Si", 0.9995, 0.3334, 0.0499], ["C", 0.1667, 0.5, 0.0629], ["C", 0.3333, 0.8333, 0.0629], ["C", 0.1667, 1.0, 0.0629], ["C", 0.3333, 0.3333, 0.0629], ["C", 0.5, 0.6667, 0.0629], ["C", 0.5, 0.1667, 0.0629], ["C", 0.6667, 0.5, 0.0629], ["C", 0.8333, 0.8333, 0.0629], ["C", 0.6667, 1.0, 0.0629], ["C", 0.8333, 0.3333, 0.0629], ["C", 0.0, 0.6667, 0.0629], ["C", 0.0, 0.1667, 0.0629], ["Si", 0.1667, 0.5, 0.1008], ["Si", 0.3333, 0.8333, 0.1008], ["Si", 0.1667, 1.0, 0.1008], ["Si", 0.3333, 0.3333, 0.1008], ["Si", 0.5, 0.6667, 0.1008], ["Si", 0.5, 0.1667, 0.1008], ["Si", 0.6667, 0.5, 0.1008], ["Si", 0.8333, 0.8333, 0.1008], ["Si", 0.6667, 1.0, 0.1008], ["Si", 0.8333, 0.3333, 0.1008], ["Si", 0.0, 0.6667, 0.1008], ["Si", 0.0, 0.1667, 0.1008], ["C", 0.1667, 0.6667, 0.1134], ["C", 0.3333, 0.0, 0.1134], ["C", 0.1667, 0.1667, 0.1134], ["C", 0.3333, 0.5, 0.1134], ["C", 0.5, 0.8333, 0.1134], ["C", 0.5, 0.3333, 0.1134], ["C", 0.6667, 0.6667, 0.1134], ["C", 0.8333, 0.0, 0.1134], ["C", 0.6667, 0.1667, 0.1134], ["C", 0.8333, 0.5, 0.1134], ["C", 0.0, 0.8333, 0.1134], ["C", 0.0, 0.3333, 0.1134], ["Si", 0.1667, 0.6667, 0.1512], ["Si", 0.3333, 0.0, 0.1512], ["Si", 0.1667, 0.1667, 0.1512], ["Si", 0.3333, 0.5, 0.1512], ["Si", 0.5, 0.8333, 0.1512], ["Si", 0.5, 0.3333, 0.1512], ["Si", 0.6667, 0.6667, 0.1512], ["Si", 0.8333, 0.0, 0.1512], ["Si", 0.6667, 0.1667, 0.1512], ["Si", 0.8333, 0.5, 0.1512], ["Si", 0.0, 0.8333, 0.1512], ["Si", 0.0, 0.3333, 0.1512], ["C", 1.0, 0.5, 0.1637], ["C", 0.1667, 0.8333, 0.1637], ["C", 0.0, 0.0, 0.1637], ["C", 0.1667, 0.3333, 0.1637], ["C", 0.3333, 0.6667, 0.1637], ["C", 0.3333, 0.1667, 0.1637], ["C", 0.5, 0.5, 0.1637], ["C", 0.6667, 0.8333, 0.1637], ["C", 0.5, 1.0, 0.1637], ["C", 0.6667, 0.3333, 0.1637], ["C", 0.8333, 0.6667, 0.1637], ["C", 0.8333, 0.1667, 0.1637], ["Si", 1.0, 0.5, 0.2016], ["Si", 0.1667, 0.8333, 0.2016], ["Si", 0.0, 0.0, 0.2016], ["Si", 0.1667, 0.3333, 0.2016], ["Si", 0.3333, 0.6667, 0.2016], ["Si", 0.3333, 0.1667, 0.2016], ["Si", 0.5, 0.5, 0.2016], ["Si", 0.6667, 0.8333, 0.2016], ["Si", 0.5, 1.0, 0.2016], ["Si", 0.6667, 0.3333, 0.2016], ["Si", 0.8333, 0.6667, 0.2016], ["Si", 0.8333, 0.1667, 0.2016], ["C", 0.1667, 0.6667, 0.2142], ["C", 0.3333, 0.0, 0.2142], ["C", 0.1667, 0.1667, 0.2142], ["C", 0.3333, 0.5, 0.2142], ["C", 0.5, 0.8333, 0.2142], ["C", 0.5, 0.3333, 0.2142], ["C", 0.6667, 0.6667, 0.2142], ["C", 0.8333, 0.0, 0.2142], ["C", 0.6667, 0.1667, 0.2142], ["C", 0.8333, 0.5, 0.2142], ["C", 0.0, 0.8333, 0.2142], ["C", 0.0, 0.3333, 0.2142], ["H", 0.1667, 0.6667, 0.2357], ["H", 0.3333, 0.0, 0.2357], ["H", 0.1667, 0.1667, 0.2357], ["H", 0.3333, 0.5, 0.2357], ["H", 0.5, 0.8333, 0.2357], ["H", 0.5, 0.3333, 0.2357], ["H", 0.6667, 0.6667, 0.2357], ["H", 0.8333, 0.0, 0.2357], ["H", 0.6667, 0.1667, 0.2357], ["H", 0.8333, 0.5, 0.2357], ["H", 0.0, 0.8333, 0.2357], ["H", 0.0, 0.3333, 0.2357], ["O", 0.5193, 0.1853, 0.6224], ["O", 0.6775, 1.0, 0.9275], ["O", 0.1004, 0.3721, 0.6709], ["Nb", 0.2736, 0.3855, 0.6569], ["O", 0.8022, 0.3422, 0.9241], ["O", 0.9855, 0.0057, 0.5816], ["O", 0.6983, 0.4898, 0.6278], ["O", 0.1836, 0.8366, 0.9674], ["O", 0.5503, 0.0374, 0.7084], ["O", 0.4424, 0.5584, 0.6699], ["O", 0.746, 0.2723, 0.6664], ["Nb", 0.1915, 0.6319, 0.6084], ["O", 0.6117, 0.7064, 0.6278], ["O", 0.3278, 0.6614, 0.5804], ["Nb", 0.4588, 0.0181, 0.8089], ["O", 0.2924, 0.8398, 0.9242], ["Nb", 0.8094, 0.8883, 0.6884], ["Nb", 0.9481, 0.3977, 0.6587], ["O", 0.3503, 0.1718, 0.5832], ["O", 0.0446, 0.038, 0.8715], ["O", 0.6057, 0.4176, 0.6845], ["O", 0.8379, 0.0977, 0.6857], ["Nb", 0.6544, 0.6918, 0.8917], ["O", 0.1862, 0.3567, 0.9678], ["O", 0.9026, 0.2531, 0.6274], ["Nb", 0.7668, 0.8049, 0.6055], ["O", 0.1364, 0.307, 0.5817], ["O", 0.1914, 0.0407, 0.9169], ["O", 0.306, 0.7214, 0.6765], ["Nb", 0.6654, 0.1625, 0.9374], ["O", 0.0107, 0.5273, 0.9672], ["O", 0.3994, 0.7763, 0.8758], ["Nb", 0.1318, 0.171, 0.9004], ["O", 0.3999, 0.9745, 0.853], ["O", 0.7906, 0.6899, 0.8676], ["Sc", 0.3336, 0.9975, 0.6087], ["O", 0.0237, 0.5552, 0.6363], ["O", 0.6501, 0.1216, 0.8873], ["Nb", 0.9671, 0.8513, 0.8548], ["O", 0.4731, 0.622, 0.915], ["Nb", 0.3134, 0.0178, 0.9403], ["O", 0.1185, 0.8349, 0.6892], ["O", 0.2815, 0.2579, 0.6817], ["O", 0.9798, 0.1381, 0.9206], ["O", 0.6014, 0.9987, 0.6396], ["O", 0.8275, 0.6949, 0.5831], ["Nb", 0.6636, 0.068, 0.6753], ["O", 0.6124, 0.856, 0.6786], ["O", 0.9938, 0.6398, 0.9232], ["O", 0.5077, 0.0106, 0.5828], ["O", 0.2865, 0.8149, 0.8128], ["O", 0.095, 0.7786, 0.8629], ["Nb", 0.3413, 0.4789, 0.943], ["O", 0.4868, 0.5039, 0.9679], ["O", 0.978, 0.9995, 0.9676], ["Nb", 0.8214, 0.9651, 0.9427], ["O", 0.6744, 0.8635, 0.8761], ["O", 0.2596, 0.0252, 0.6469], ["O", 0.195, 0.3455, 0.88], ["O", 0.2724, 0.5448, 0.6298], ["Nb", 0.2042, 0.0497, 0.6795], ["Nb", 0.8043, 0.5155, 0.9381], ["Nb", 0.3994, 0.9802, 0.7325], ["O", 0.5013, 0.0274, 0.9668], ["O", 0.8711, 0.9728, 0.6257], ["O", 0.1986, 0.5696, 0.854], ["O", 0.6684, 0.8457, 0.5796], ["O", 0.0177, 0.0054, 0.6786], ["O", 0.6819, 0.3385, 0.9664], ["Nb", 0.5396, 0.3583, 0.607], ["O", 0.6823, 0.8398, 0.9686], ["Nb", 0.6158, 0.5338, 0.66], ["O", 0.3153, 0.1414, 0.9684], ["Nb", 0.5812, 0.9759, 0.8652], ["O", 0.3174, 0.8087, 0.6253], ["O", 0.8201, 0.6423, 0.9675], ["Nb", 0.0005, 0.1668, 0.6072], ["O", 0.5141, 0.4827, 0.5811], ["O", 0.4403, 0.1653, 0.8139], ["O", 0.4602, 0.0165, 0.7689], ["O", 0.0307, 0.5205, 0.5824], ["Nb", 0.159, 0.6952, 0.6971], ["Nb", 0.2524, 0.7705, 0.849], ["O", 0.6726, 0.3244, 0.5817], ["O", 0.1836, 0.8325, 0.5833], ["Nb", 0.3168, 0.5513, 0.8808], ["O", 0.3052, 0.0646, 0.7171], ["O", 0.7975, 0.8238, 0.919], ["O", 0.8096, 0.1513, 0.9668], ["O", 0.8305, 0.1562, 0.5809], ["O", 0.2653, 0.7806, 0.7308], ["O", 0.3036, 0.3218, 0.9233], ["O", 0.4848, 0.5686, 0.8671], ["O", 0.4288, 0.3825, 0.6346], ["O", 0.3146, 0.6507, 0.9666], ["O", 0.8041, 0.8565, 0.722], ["Sc", 0.4598, 0.7513, 0.6477], ["Sc", 0.6787, 0.1509, 0.608], ["O", 0.1449, 0.2249, 0.6318], ["O", 0.9606, 0.8697, 0.8212], ["O", 0.4898, 0.1497, 0.9248], ["O", 0.9882, 0.5164, 0.6921], ["O", 0.6276, 0.0345, 0.8279], ["Nb", 0.1631, 0.6631, 0.9399], ["O", 0.7781, 0.7137, 0.6711], ["O", 0.2105, 0.5392, 0.919], ["O", 0.6878, 0.5418, 0.9155]]}, "structure_after_r2scan": {"lattice_angstrom": [[9.228, 5.328, 0.0], [-9.228, 5.328, 0.0], [0.0, 0.0, 49.952]], "sites_fractional": [["Si", 0.0046, 0.5025, 0.5493], ["Si", 0.1687, 0.8314, 0.5499], ["Si", 0.9997, 0.9998, 0.5483], ["Si", 0.1615, 0.3281, 0.5487], ["Si", 0.3325, 0.6643, 0.5477], ["Si", 0.3355, 0.1662, 0.5496], ["Si", 0.5008, 0.4951, 0.5484], ["Si", 0.6652, 0.8335, 0.5464], ["Si", 0.4997, 0.9995, 0.5493], ["Si", 0.6691, 0.3314, 0.5486], ["Si", 0.8331, 0.6701, 0.5498], ["Si", 0.8321, 0.1636, 0.5475], ["C", 0.1677, 0.6669, 0.5355], ["C", 0.3333, 0.9991, 0.5367], ["C", 0.1681, 0.1654, 0.5364], ["C", 0.3323, 0.4957, 0.5369], ["C", 0.4985, 0.833, 0.5359], ["C", 0.5017, 0.3305, 0.5358], ["C", 0.6656, 0.6654, 0.536], ["C", 0.8337, 0.9988, 0.535], ["C", 0.6665, 0.1647, 0.5359], ["C", 0.8352, 0.5023, 0.5377], ["C", 0.0015, 0.8329, 0.5371], ["C", 0.9984, 0.333, 0.536], ["Si", 0.1666, 0.6669, 0.4982], ["Si", 0.3332, 0.9998, 0.4987], ["Si", 0.1672, 0.1663, 0.4985], ["Si", 0.3328, 0.4987, 0.4986], ["Si", 0.4993, 0.8336, 0.4981], ["Si", 0.5, 0.3323, 0.4983], ["Si", 0.6666, 0.6661, 0.4982], ["Si", 0.8336, 0.9999, 0.4977], ["Si", 0.6662, 0.1662, 0.4982], ["Si", 0.8338, 0.5008, 0.4989], ["Si", 0.0005, 0.8331, 0.4988], ["Si", 0.9997, 0.3335, 0.4983], ["C", 0.1667, 0.5, 0.4857], ["C", 0.3333, 0.8333, 0.4857], ["C", 0.1667, 1.0, 0.4857], ["C", 0.3333, 0.3333, 0.4857], ["C", 0.5, 0.6667, 0.4857], ["C", 0.5, 0.1667, 0.4857], ["C", 0.6667, 0.5, 0.4857], ["C", 0.8333, 0.8333, 0.4857], ["C", 0.6667, 1.0, 0.4857], ["C", 0.8333, 0.3333, 0.4857], ["C", 0.0, 0.6667, 0.4857], ["C", 0.0, 0.1667, 0.4857], ["Si", 0.1667, 0.5, 0.4478], ["Si", 0.3333, 0.8333, 0.4478], ["Si", 0.1667, 1.0, 0.4478], ["Si", 0.3333, 0.3333, 0.4478], ["Si", 0.5, 0.6667, 0.4478], ["Si", 0.5, 0.1667, 0.4478], ["Si", 0.6667, 0.5, 0.4478], ["Si", 0.8333, 0.8333, 0.4478], ["Si", 0.6667, 1.0, 0.4478], ["Si", 0.8333, 0.3333, 0.4478], ["Si", 0.0, 0.6667, 0.4478], ["Si", 0.0, 0.1667, 0.4478], ["C", 0.1667, 0.6667, 0.4352], ["C", 0.3333, 0.0, 0.4352], ["C", 0.1667, 0.1667, 0.4352], ["C", 0.3333, 0.5, 0.4352], ["C", 0.5, 0.8333, 0.4352], ["C", 0.5, 0.3333, 0.4352], ["C", 0.6667, 0.6667, 0.4352], ["C", 0.8333, 0.0, 0.4352], ["C", 0.6667, 0.1667, 0.4352], ["C", 0.8333, 0.5, 0.4352], ["C", 0.0, 0.8333, 0.4352], ["C", 0.0, 0.3333, 0.4352], ["Si", 0.1667, 0.6667, 0.3974], ["Si", 0.3333, 0.0, 0.3974], ["Si", 0.1667, 0.1667, 0.3974], ["Si", 0.3333, 0.5, 0.3974], ["Si", 0.5, 0.8333, 0.3974], ["Si", 0.5, 0.3333, 0.3974], ["Si", 0.6667, 0.6667, 0.3974], ["Si", 0.8333, 0.0, 0.3974], ["Si", 0.6667, 0.1667, 0.3974], ["Si", 0.8333, 0.5, 0.3974], ["Si", 0.0, 0.8333, 0.3974], ["Si", 0.0, 0.3333, 0.3974], ["C", 1.0, 0.5, 0.3849], ["C", 0.1667, 0.8333, 0.3849], ["C", 0.0, 0.0, 0.3849], ["C", 0.1667, 0.3333, 0.3849], ["C", 0.3333, 0.6667, 0.3849], ["C", 0.3333, 0.1667, 0.3849], ["C", 0.5, 0.5, 0.3849], ["C", 0.6667, 0.8333, 0.3849], ["C", 0.5, 1.0, 0.3849], ["C", 0.6667, 0.3333, 0.3849], ["C", 0.8333, 0.6667, 0.3849], ["C", 0.8333, 0.1667, 0.3849], ["Si", 1.0, 0.5, 0.347], ["Si", 0.1667, 0.8333, 0.347], ["Si", 0.0, 0.0, 0.347], ["Si", 0.1667, 0.3333, 0.347], ["Si", 0.3333, 0.6667, 0.347], ["Si", 0.3333, 0.1667, 0.347], ["Si", 0.5, 0.5, 0.347], ["Si", 0.6667, 0.8333, 0.347], ["Si", 0.5, 1.0, 0.347], ["Si", 0.6667, 0.3333, 0.347], ["Si", 0.8333, 0.6667, 0.347], ["Si", 0.8333, 0.1667, 0.347], ["C", 0.1667, 0.6667, 0.3344], ["C", 0.3333, 0.0, 0.3344], ["C", 0.1667, 0.1667, 0.3344], ["C", 0.3333, 0.5, 0.3344], ["C", 0.5, 0.8333, 0.3344], ["C", 0.5, 0.3333, 0.3344], ["C", 0.6667, 0.6667, 0.3344], ["C", 0.8333, 0.0, 0.3344], ["C", 0.6667, 0.1667, 0.3344], ["C", 0.8333, 0.5, 0.3344], ["C", 0.0, 0.8333, 0.3344], ["C", 0.0, 0.3333, 0.3344], ["H", 0.1667, 0.6667, 0.3129], ["H", 0.3333, 0.0, 0.3129], ["H", 0.1667, 0.1667, 0.3129], ["H", 0.3333, 0.5, 0.3129], ["H", 0.5, 0.8333, 0.3129], ["H", 0.5, 0.3333, 0.3129], ["H", 0.6667, 0.6667, 0.3129], ["H", 0.8333, 0.0, 0.3129], ["H", 0.6667, 0.1667, 0.3129], ["H", 0.8333, 0.5, 0.3129], ["H", 0.0, 0.8333, 0.3129], ["H", 0.0, 0.3333, 0.3129], ["Si", 0.0007, 0.5037, 0.9999], ["Si", 0.1689, 0.8345, 0.0001], ["Si", 0.9961, 1.0, 0.9995], ["Si", 0.1679, 0.3365, 0.9999], ["Si", 0.331, 0.6656, 1.0], ["Si", 0.3307, 0.164, 0.0003], ["Si", 0.4998, 0.5017, 0.001], ["Si", 0.6672, 0.835, 0.0003], ["Si", 0.4999, 0.004, 0.9998], ["Si", 0.6689, 0.335, 0.0002], ["Si", 0.832, 0.6642, 0.0001], ["Si", 0.8304, 0.1653, 0.0002], ["C", 0.167, 0.668, 0.0128], ["C", 0.3329, 0.0001, 0.0131], ["C", 0.1648, 0.167, 0.0118], ["C", 0.3336, 0.5017, 0.0132], ["C", 0.4988, 0.8344, 0.0114], ["C", 0.4996, 0.3331, 0.0118], ["C", 0.6672, 0.6678, 0.0125], ["C", 0.8325, 0.0009, 0.0131], ["C", 0.6663, 0.168, 0.0129], ["C", 0.8337, 0.5002, 0.0131], ["C", 0.0001, 0.8338, 0.0114], ["C", 0.9991, 0.3343, 0.0114], ["Si", 0.1667, 0.6669, 0.0505], ["Si", 0.3332, 0.9997, 0.0506], ["Si", 0.166, 0.1665, 0.0501], ["Si", 0.3333, 0.5004, 0.0506], ["Si", 0.4995, 0.8335, 0.05], ["Si", 0.4999, 0.333, 0.0502], ["Si", 0.6669, 0.667, 0.0504], ["Si", 0.8332, 0.0002, 0.0505], ["Si", 0.6665, 0.1668, 0.0505], ["Si", 0.8335, 0.4998, 0.0505], ["Si", 0.0, 0.8334, 0.05], ["Si", 0.9997, 0.3334, 0.05], ["C", 0.1667, 0.5, 0.0629], ["C", 0.3333, 0.8333, 0.0629], ["C", 0.1667, 1.0, 0.0629], ["C", 0.3333, 0.3333, 0.0629], ["C", 0.5, 0.6667, 0.0629], ["C", 0.5, 0.1667, 0.0629], ["C", 0.6667, 0.5, 0.0629], ["C", 0.8333, 0.8333, 0.0629], ["C", 0.6667, 1.0, 0.0629], ["C", 0.8333, 0.3333, 0.0629], ["C", 0.0, 0.6667, 0.0629], ["C", 0.0, 0.1667, 0.0629], ["Si", 0.1667, 0.5, 0.1008], ["Si", 0.3333, 0.8333, 0.1008], ["Si", 0.1667, 1.0, 0.1008], ["Si", 0.3333, 0.3333, 0.1008], ["Si", 0.5, 0.6667, 0.1008], ["Si", 0.5, 0.1667, 0.1008], ["Si", 0.6667, 0.5, 0.1008], ["Si", 0.8333, 0.8333, 0.1008], ["Si", 0.6667, 1.0, 0.1008], ["Si", 0.8333, 0.3333, 0.1008], ["Si", 0.0, 0.6667, 0.1008], ["Si", 0.0, 0.1667, 0.1008], ["C", 0.1667, 0.6667, 0.1134], ["C", 0.3333, 0.0, 0.1134], ["C", 0.1667, 0.1667, 0.1134], ["C", 0.3333, 0.5, 0.1134], ["C", 0.5, 0.8333, 0.1134], ["C", 0.5, 0.3333, 0.1134], ["C", 0.6667, 0.6667, 0.1134], ["C", 0.8333, 0.0, 0.1134], ["C", 0.6667, 0.1667, 0.1134], ["C", 0.8333, 0.5, 0.1134], ["C", 0.0, 0.8333, 0.1134], ["C", 0.0, 0.3333, 0.1134], ["Si", 0.1667, 0.6667, 0.1512], ["Si", 0.3333, 0.0, 0.1512], ["Si", 0.1667, 0.1667, 0.1512], ["Si", 0.3333, 0.5, 0.1512], ["Si", 0.5, 0.8333, 0.1512], ["Si", 0.5, 0.3333, 0.1512], ["Si", 0.6667, 0.6667, 0.1512], ["Si", 0.8333, 0.0, 0.1512], ["Si", 0.6667, 0.1667, 0.1512], ["Si", 0.8333, 0.5, 0.1512], ["Si", 0.0, 0.8333, 0.1512], ["Si", 0.0, 0.3333, 0.1512], ["C", 1.0, 0.5, 0.1637], ["C", 0.1667, 0.8333, 0.1637], ["C", 0.0, 0.0, 0.1637], ["C", 0.1667, 0.3333, 0.1637], ["C", 0.3333, 0.6667, 0.1637], ["C", 0.3333, 0.1667, 0.1637], ["C", 0.5, 0.5, 0.1637], ["C", 0.6667, 0.8333, 0.1637], ["C", 0.5, 1.0, 0.1637], ["C", 0.6667, 0.3333, 0.1637], ["C", 0.8333, 0.6667, 0.1637], ["C", 0.8333, 0.1667, 0.1637], ["Si", 1.0, 0.5, 0.2016], ["Si", 0.1667, 0.8333, 0.2016], ["Si", 0.0, 0.0, 0.2016], ["Si", 0.1667, 0.3333, 0.2016], ["Si", 0.3333, 0.6667, 0.2016], ["Si", 0.3333, 0.1667, 0.2016], ["Si", 0.5, 0.5, 0.2016], ["Si", 0.6667, 0.8333, 0.2016], ["Si", 0.5, 1.0, 0.2016], ["Si", 0.6667, 0.3333, 0.2016], ["Si", 0.8333, 0.6667, 0.2016], ["Si", 0.8333, 0.1667, 0.2016], ["C", 0.1667, 0.6667, 0.2142], ["C", 0.3333, 0.0, 0.2142], ["C", 0.1667, 0.1667, 0.2142], ["C", 0.3333, 0.5, 0.2142], ["C", 0.5, 0.8333, 0.2142], ["C", 0.5, 0.3333, 0.2142], ["C", 0.6667, 0.6667, 0.2142], ["C", 0.8333, 0.0, 0.2142], ["C", 0.6667, 0.1667, 0.2142], ["C", 0.8333, 0.5, 0.2142], ["C", 0.0, 0.8333, 0.2142], ["C", 0.0, 0.3333, 0.2142], ["H", 0.1667, 0.6667, 0.2357], ["H", 0.3333, 0.0, 0.2357], ["H", 0.1667, 0.1667, 0.2357], ["H", 0.3333, 0.5, 0.2357], ["H", 0.5, 0.8333, 0.2357], ["H", 0.5, 0.3333, 0.2357], ["H", 0.6667, 0.6667, 0.2357], ["H", 0.8333, 0.0, 0.2357], ["H", 0.6667, 0.1667, 0.2357], ["H", 0.8333, 0.5, 0.2357], ["H", 0.0, 0.8333, 0.2357], ["H", 0.0, 0.3333, 0.2357], ["O", 0.5118, 0.1778, 0.6218], ["O", 0.6899, 0.018, 0.9241], ["O", 0.0899, 0.3648, 0.6689], ["Nb", 0.2628, 0.3743, 0.6565], ["O", 0.7991, 0.3369, 0.9241], ["O", 0.9864, 0.0036, 0.581], ["O", 0.69, 0.4831, 0.6279], ["O", 0.1867, 0.8367, 0.9668], ["O", 0.5237, 0.0227, 0.7058], ["O", 0.4323, 0.5476, 0.6694], ["O", 0.7297, 0.2574, 0.6635], ["Nb", 0.1872, 0.6263, 0.6075], ["O", 0.6057, 0.6977, 0.6279], ["O", 0.3263, 0.6601, 0.5802], ["Nb", 0.4628, 0.9979, 0.8067], ["O", 0.29, 0.8378, 0.9227], ["Nb", 0.7938, 0.8789, 0.6891], ["Nb", 0.9342, 0.3872, 0.657], ["O", 0.3482, 0.1698, 0.5826], ["O", 0.0444, 0.0442, 0.872], ["O", 0.5869, 0.3964, 0.683], ["O", 0.8243, 0.0888, 0.6852], ["Nb", 0.6583, 0.6642, 0.8908], ["O", 0.1866, 0.3559, 0.9674], ["O", 0.8972, 0.2465, 0.6265], ["Nb", 0.7605, 0.7956, 0.6053], ["O", 0.1315, 0.303, 0.5811], ["O", 0.2027, 0.05, 0.9162], ["O", 0.29, 0.6979, 0.6755], ["Nb", 0.6708, 0.1626, 0.9405], ["O", 0.0082, 0.5253, 0.9671], ["O", 0.4383, 0.7727, 0.8728], ["Nb", 0.1353, 0.1774, 0.8995], ["O", 0.4479, 0.9793, 0.8518], ["O", 0.8091, 0.6544, 0.8735], ["Sc", 0.3279, 0.9908, 0.6081], ["O", 0.0155, 0.5469, 0.6354], ["O", 0.7358, 0.1135, 0.8712], ["Nb", 0.9492, 0.8444, 0.8587], ["O", 0.4783, 0.6237, 0.9154], ["Nb", 0.3193, 0.0204, 0.9395], ["O", 0.1117, 0.82, 0.6861], ["O", 0.2661, 0.2441, 0.6811], ["O", 0.9856, 0.1392, 0.921], ["O", 0.593, 0.9876, 0.6386], ["O", 0.8251, 0.6908, 0.5827], ["Nb", 0.6495, 0.0575, 0.6742], ["O", 0.5986, 0.8455, 0.6785], ["O", 0.9943, 0.6359, 0.9232], ["O", 0.5038, 0.0062, 0.5823], ["O", 0.2783, 0.8089, 0.8162], ["O", 0.1241, 0.8291, 0.8642], ["Nb", 0.3463, 0.4809, 0.9439], ["O", 0.4924, 0.5045, 0.968], ["O", 0.9754, 0.9935, 0.9668], ["Nb", 0.8218, 0.9638, 0.9418], ["O", 0.7256, 0.8384, 0.8679], ["O", 0.246, 0.0174, 0.6458], ["O", 0.2006, 0.3526, 0.8789], ["O", 0.2663, 0.5365, 0.6286], ["Nb", 0.1877, 0.0357, 0.6785], ["Nb", 0.8086, 0.5121, 0.9395], ["Nb", 0.3784, 0.9633, 0.7312], ["O", 0.502, 0.0242, 0.967], ["O", 0.8638, 0.9661, 0.6247], ["O", 0.1941, 0.592, 0.8625], ["O", 0.6651, 0.8394, 0.5795], ["O", 0.0001, 0.9882, 0.6774], ["O", 0.6844, 0.3389, 0.9671], ["Nb", 0.531, 0.3516, 0.6065], ["O", 0.6783, 0.8435, 0.9676], ["Nb", 0.6052, 0.5231, 0.66], ["O", 0.3221, 0.1439, 0.9676], ["Nb", 0.6272, 0.952, 0.8561], ["O", 0.3113, 0.8025, 0.6251], ["O", 0.8231, 0.6434, 0.9675], ["Nb", 0.9951, 0.1599, 0.6058], ["O", 0.5123, 0.4797, 0.5808], ["O", 0.4749, 0.1608, 0.8117], ["O", 0.439, 0.9894, 0.7675], ["O", 0.0284, 0.5162, 0.5818], ["Nb", 0.1427, 0.6757, 0.6955], ["Nb", 0.2717, 0.794, 0.8531], ["O", 0.6689, 0.3209, 0.5816], ["O", 0.1797, 0.8289, 0.5827], ["Nb", 0.3252, 0.5574, 0.8835], ["O", 0.2788, 0.0443, 0.717], ["O", 0.7929, 0.8224, 0.9183], ["O", 0.8119, 0.1498, 0.9673], ["O", 0.8267, 0.1514, 0.5804], ["O", 0.2461, 0.7651, 0.7291], ["O", 0.3102, 0.3299, 0.9226], ["O", 0.4914, 0.5522, 0.8689], ["O", 0.4178, 0.3732, 0.6337], ["O", 0.315, 0.6506, 0.9667], ["O", 0.7902, 0.856, 0.723], ["Sc", 0.4502, 0.7399, 0.6471], ["Sc", 0.6725, 0.1453, 0.6074], ["O", 0.1377, 0.217, 0.6309], ["O", 0.9308, 0.8439, 0.8251], ["O", 0.4977, 0.1393, 0.9231], ["O", 0.9691, 0.4992, 0.6908], ["O", 0.6312, 0.9849, 0.8181], ["Nb", 0.1655, 0.6653, 0.9404], ["O", 0.7619, 0.7002, 0.6734], ["O", 0.2151, 0.542, 0.9196], ["O", 0.6811, 0.5284, 0.9178]]}, "definitions": "The barrier for holes is the channel's valence edge less the insulator's, and that for electrons is the insulator's conduction edge less the channel's. By our own rule, the glass's valence edge passes over one filled level for every 20 anions, which in oxides usually puts it 0.2 to 0.7 eV under the highest, and with nitrogen can put it further. Its conduction edge passes over up to as many empty levels that are spread over fewer than ten atoms.", "run_times": ["r²SCAN and HSE06 on the channel's crystal (8 atoms): 8 s on 16 vCPUs (Intel Xeon).", "melt, quench and vibrations of the glass with PET-MAD, 6 runs (102 atoms): 826 to 1,678 s each on 4 vCPUs (AMD EPYC, Intel Xeon).", "r²SCAN relaxation of the glass in the DFT code, 6 runs (102 atoms): 285 to 1,384 s each on 16 vCPUs (AMD EPYC, Intel Xeon).", "levels of the glass in the DFT code, once with HSE06 and twice with dielectric-dependent PBE0, 6 runs (102 atoms): 397 to 755 s each on 16 vCPUs (AMD EPYC, Intel Xeon).", "melt and quench of the insulator on the channel with PET-MAD, 10 runs (275 atoms): 909 to 4,362 s each on 16 vCPUs (AMD EPYC, Intel Xeon).", "r²SCAN relaxation of the stack in the DFT code, 10 runs (371 atoms): 316 to 991 s each on 16 vCPUs (Intel Xeon)."]}